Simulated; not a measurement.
{"formula": "YMg2Al5", "space_group": "I4/mmm", "property": "Bader charges", "method": {"name": "r²SCAN, with Bader's analysis of the density", "program": "our DFT code", "known_error": "In our tests on over 100 crystals, our DFT code's and VASP's mean charges of an element differed by 0.01 e in the median, and by about 0.3 e at most, in perchlorates, where our DFT code's match a calculation with all the electrons."}, "notes": ["Sites are numbered by element in the order of the structure's list, and are given only where an element's atoms differ by 0.05 e or more.", "A Bader charge is not an oxidation state: in a salt it's usually smaller, and in an alloy it also counts how the atoms share the space.", "Our own script averages the atoms' charges, and gives any maximum of the density on a bond between two like atoms of a non-metal or metalloid to those atoms.", "Electrons between the atoms, as in an electride, count as an atom's unless the density has a maximum there."], "structure": {"cell": {"a": 4.213, "c": 17.226}, "sites": [["Y", "2a", 0, 0, 0], ["Mg", "4e", 0, 0, 0.2471], ["Al", "2b", 0, 0, 0.5], ["Al", "8g", 0, 0.5, 0.1267]], "relaxed_in": "r²SCAN", "starting_structure": "a calculated one from the Alexandria database"}, "values": {"mean_charges_e": {"Y": 1.29, "Mg": 1.5, "Al": -0.86}, "charges_of_unlike_sites_e": {"Al1": -0.38, "Al2": -0.98}, "mean_basin_volumes_Å3": {"Y": 15.7, "Mg": 6.6, "Al": 24.8}}, "ground_state": {"method": "r²SCAN", "program": "our DFT code", "energy_above_hull_meV_per_atom": 74, "magnetic_order": "none"}, "run_times": {"this_property": ["Our DFT code, r²SCAN single point with Bader charges (8 atoms, 576 k-points): 12 s on 4 vCPUs (AMD EPYC)."]}}